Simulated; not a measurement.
{"material": "Pnma GdScO₃(100) on Pnma GeSe(001)", "family": "junctions of semiconductors and insulators", "design": {"substrate": "GeSe", "film": "GdScO3", "fit": 1}, "method": "One abrupt interface between two stoichiometric slabs in vacuum, at 0 K, with the film strained to the substrate. Indices are on the axes of each space group's standard setting. Each crystal was relaxed beforehand in r²SCAN+rVV10 in VASP. The learned potential PET-MAD ranked its faces and endings, and with D3 chose the arrangement, and but for magnetic metals and some other magnets set the film's thinning and inner displacements and each slab's far face, which DFT holds as they are. r²SCAN+rVV10 in our DFT code (PAW, 480 eV, dipole correction) relaxed up to 6 Å on each side of the interface, and the same atoms of each slab alone, for up to three pairs of endings. The values are those of the pair with the highest work of separation less the cost of its two cuts, which is the potential's less what the bare slabs gain in DFT. Band edges are those of the unstrained bulk crystals in HSE06, plus any spin–orbit shift from r²SCAN in VASP, lined up by the atoms' potentials in each slab's middle, and followed to the interface along any field there.", "check_against_measurements": {"summary": "The valence offsets were compared with published measurements on 103 pairs, whatever face was measured, and the conduction offsets on 40, many of them derived from measured gaps. They were 0.91 and 0.93 eV off (root mean square). Half of the valence offsets were within 0.38 eV, but 19 missed by over 1 eV, and the worst by 3.9 eV. Sorted afterwards, those with a face that is said to be made neutral by a partly filled plane, or with a warning of a field, did no better than predicting no change, and those with a gap of over 6 eV were about 1.2 eV off. The work and the dipole are unchecked. About a fifth of the library was added after this comparison: most of its magnets, ordered alloys and semimetals, every crystal of over 24 atoms, and those with Pr, Nd or a noble gas.", "properties": {"valence offset": {"bar": "missed, with a mean error in a change of 0.92 eV, against a bar of 0.35 and 1.76 for predicting no change", "least_change_taken_as_resolved": "0.95 eV"}, "conduction offset": {"bar": "missed, with a mean error in a change of 0.70 eV, against a bar of 0.35 and 1.42 for predicting no change", "least_change_taken_as_resolved": "0.95 eV"}}}, "known_limit": "Where our DFT code holds a lanthanide's 4f shell in the core, it uses pslibrary's PAW files with an added f projector. That projector was set by agreement with VASP, so a repeat in VASP isn't wholly independent.", "warnings": ["The 4f electrons of Gd are held in the core, as for a trivalent atom, by pslibrary's PAW files with an added f projector that was set by agreement with VASP.", "Nothing tests how far the two crystals would react in time, or whether this interface could be grown. Other faces, endings or oxygen contents can give very different values."], "caution": "Some of these results are doubtful; see the notes after them.", "substrate": {"formula": "GeSe", "space_group": "Pnma", "lattice_lengths_A": [10.904, 3.785, 4.571], "face": "(001)", "cells_in_the_ending": 1, "outer_planes_before_relaxing": "Ge, Se₂ at 1.8 Å, Ge at 2.3 Å", "on_the_relaxed_bare_face": "each element's outermost atom lies at a depth of 0.0 Å for Ge and 1.3 Å for Se", "hse06_gap_eV": 1.33, "r2scan_rvv10_gap_without_spin_orbit_coupling_eV": 1.04, "spin_orbit_coupling_included": true, "bare_ionisation_energy_eV": 4.86, "bare_electron_affinity_eV": 3.53}, "film": {"formula": "GdScO3", "space_group": "Pnma", "lattice_lengths_A": [5.74, 7.91, 5.451], "face": "(100)", "cells_in_the_ending": 1, "outer_planes_before_relaxing": "O₂, GdO at 0.8 Å, Sc₂O at 1.2 Å, Gd at 1.5 Å", "on_the_relaxed_bare_face": "each element's outermost atom lies at a depth of 0.0 Å for O, 0.6 Å for Gd and 0.9 Å for Sc", "note": "The lattice lengths are the unstrained crystal's, and the bare levels the strained film's.", "hse06_gap_eV": 6.28, "r2scan_rvv10_gap_without_spin_orbit_coupling_eV": 5.03, "spin_orbit_coupling_included": true, "bare_ionisation_energy_eV": 7.17, "bare_electron_affinity_eV": 0.89}, "fit": "2 cells of GdScO₃(100) on 2 of GeSe(001), with [010] along [010], in 82.6 Å² and 220 atoms; the film is strained by +0.0% and −4.3% in the plane and +1.7% along its normal", "values": {"valence_offset_eV": -2.5, "conduction_offset_eV": 2.45, "work_of_separation_J_per_m2": 0.87, "shortest_distance_across_A": 1.88, "interface_dipole_eV": -0.2, "alignment": "straddling (type I), with the lower conduction edge in GeSe and the higher valence edge in GeSe"}, "standard_errors": {}, "definitions": {"valence_offset_eV": "The film's valence edge less the substrate's.", "conduction_offset_eV": "The film's conduction edge less the substrate's.", "work_of_separation_J_per_m2": "The energy to part the interface into two relaxed slabs, with the film still strained.", "shortest_distance_across_A": "The shortest distance between an atom of the substrate and one of the film.", "interface_dipole_eV": "How far joining raises the film's levels against the substrate's, from where a common vacuum level puts them."}, "search": ["the learned potential PET-MAD, with D3's dispersion, relaxed 32 placings, and has a work of separation of 0.94 J/m² for this one", "GeSe ends, before relaxing and in one cell of its face, in Ge, Se₂ at 1.8 Å, Ge at 2.3 Å", "GdScO₃ ends, before relaxing and in one cell of its face, in O₂, GdO at 0.8 Å, Sc₂O at 1.2 Å, Gd at 1.5 Å", "the potential has no spin, and was given Y in place of Gd"], "other_endings": [], "bonding": "shortest distance across 1.88 Å (O–Ge, the film's atom first); contacts within 1.17 times their covalent radii and 0.7 Å of both atoms' shortest: O–Ge 2.4 per nm² at 1.88 Å, Gd–Se 3.6 per nm² at 2.86–3.28 Å, Sc–Se 4.8 per nm² at 2.90–3.34 Å", "structure": {"cell_A": [[7.571, 0.0, 0.0], [0.0, 10.904, 0.0], [0.0, 0.0, 57.6]], "symbols": "Ge Se Se Ge Ge Se Se Ge Ge Se Se Ge Ge Se Se Ge Ge Se Se Ge Ge Se Se Ge Ge Se Se Ge Ge Se Se Ge Ge Se Se Ge Ge Se Se Ge Ge Se Se Ge Ge Se Se Ge Ge Se Se Ge Ge Se Se Ge Ge Se Se Ge Ge Se Se Ge Ge Se Se Ge Ge Se Se Ge Ge Se Se Ge Ge Se Se Ge O O Gd O Sc Sc O Gd O O O O Gd O Sc Sc O Gd O O O O Gd O Sc Sc O Gd O O O O Gd O Sc Sc O Gd O O O O Gd O Sc Sc O Gd O O O O Gd O Sc Sc O Gd O O O O Gd O Sc Sc O Gd O O O O Gd O Sc Sc O Gd O O O O Gd O Sc Sc O Gd O O O O Gd O Sc Sc O Gd O O O O Gd O Sc Sc O Gd O O O O Gd O Sc Sc O Gd O O O O Gd O Sc Sc O Gd O O O O Gd O Sc Sc O Gd O O", "substrate_atoms": 80, "positions_from_the_learned_potential_A": [[2.84, 0.51, 7.2], [0.95, 1.53, 8.56], [2.84, 9.2, 8.48], [0.94, 4.1, 9.03], [0.94, 9.58, 10.16], [2.84, 3.81, 10.69], [0.95, 7.09, 10.78], [2.84, 1.29, 11.35], [2.84, 6.82, 12.47], [0.95, 1.61, 13.03], [2.84, 9.29, 13.14], [0.95, 4.11, 13.62], [0.95, 9.56, 14.84], [2.84, 3.84, 15.32], [0.95, 7.06, 15.42], [2.84, 1.34, 15.9], [2.84, 6.8, 17.12], [0.95, 1.61, 17.6], [2.84, 9.29, 17.71], [0.95, 4.11, 18.19], [0.95, 9.56, 19.41], [2.84, 3.84, 19.89], [0.95, 7.06, 19.99], [2.84, 1.34, 20.47], [2.84, 6.8, 21.69], [0.95, 1.61, 22.17], [2.84, 9.29, 22.28], [0.95, 4.11, 22.76], [0.95, 9.56, 23.98], [2.84, 3.84, 24.46], [0.95, 7.08, 24.55], [2.9, 1.35, 24.91], [2.8, 6.84, 26.31], [0.94, 1.42, 26.55], [2.85, 9.33, 26.8], [0.94, 3.35, 28.25], [0.94, 10.17, 28.2], [2.64, 2.05, 29.55], [0.95, 7.41, 29.85], [2.85, 5.54, 29.4], [6.62, 0.51, 7.2], [4.73, 1.53, 8.56], [6.62, 9.2, 8.48], [4.73, 4.1, 9.03], [4.73, 9.58, 10.16], [6.62, 3.81, 10.69], [4.73, 7.09, 10.78], [6.62, 1.29, 11.35], [6.63, 6.82, 12.47], [4.73, 1.61, 13.03], [6.62, 9.29, 13.14], [4.73, 4.11, 13.62], [4.73, 9.56, 14.84], [6.62, 3.84, 15.32], [4.73, 7.06, 15.42], [6.62, 1.34, 15.9], [6.62, 6.8, 17.12], [4.73, 1.61, 17.6], [6.62, 9.29, 17.71], [4.73, 4.11, 18.19], [4.73, 9.56, 19.41], [6.62, 3.84, 19.89], [4.73, 7.06, 19.99], [6.62, 1.34, 20.47], [6.62, 6.8, 21.69], [4.73, 1.61, 22.17], [6.62, 9.29, 22.28], [4.73, 4.11, 22.76], [4.73, 9.56, 23.98], [6.62, 3.84, 24.46], [4.73, 7.05, 24.68], [6.56, 1.35, 24.91], [6.66, 6.83, 26.31], [4.73, 1.51, 26.68], [6.61, 9.32, 26.8], [4.73, 3.16, 28.6], [4.73, 9.72, 28.54], [6.81, 2.05, 29.55], [4.74, 7.16, 28.99], [6.62, 5.54, 29.4], [2.69, 1.17, 50.4], [6.78, 1.16, 50.4], [4.74, 0.5, 49.73], [0.95, 9.21, 50.04], [6.76, 8.42, 49.52], [2.72, 8.42, 49.52], [4.74, 2.63, 49.36], [0.95, 0.32, 49.34], [3.33, 10.19, 48.42], [6.14, 10.19, 48.42], [2.38, 2.13, 47.74], [7.1, 2.12, 47.74], [4.73, 8.72, 47.09], [0.95, 10.56, 47.07], [6.65, 0.38, 46.7], [2.82, 0.38, 46.7], [4.74, 1.11, 46.43], [0.95, 3.05, 46.27], [3.33, 9.63, 45.55], [6.14, 9.62, 45.56], [2.36, 1.45, 44.92], [7.12, 1.42, 44.91], [4.74, 0.34, 44.19], [0.94, 9.31, 44.12], [6.63, 8.59, 43.8], [2.84, 8.6, 43.8], [4.74, 2.42, 43.48], [0.95, 0.5, 43.4], [3.33, 10.28, 42.68], [6.14, 10.31, 42.68], [2.36, 2.13, 42.0], [7.12, 2.1, 42.0], [4.73, 8.68, 41.28], [0.96, 10.6, 41.2], [6.63, 0.41, 40.88], [2.84, 0.42, 40.88], [4.73, 1.13, 40.56], [0.95, 3.06, 40.49], [3.33, 9.6, 39.76], [6.15, 9.63, 39.76], [2.36, 1.45, 39.08], [7.12, 1.42, 39.08], [4.74, 0.34, 38.36], [0.94, 9.31, 38.28], [6.63, 8.59, 37.96], [2.84, 8.6, 37.96], [4.74, 2.42, 37.64], [0.95, 0.5, 37.56], [3.33, 10.28, 36.84], [6.14, 10.31, 36.84], [2.38, 2.13, 36.16], [7.09, 2.15, 36.15], [4.74, 8.69, 35.47], [0.95, 10.66, 35.4], [6.62, 0.44, 35.04], [2.85, 0.43, 35.04], [4.73, 1.15, 34.69], [0.95, 3.01, 34.64], [3.3, 9.6, 34.03], [6.17, 9.6, 34.03], [2.34, 1.51, 33.27], [7.13, 1.51, 33.27], [4.74, 0.38, 32.46], [0.95, 9.26, 32.6], [6.57, 8.71, 32.22], [2.9, 8.71, 32.21], [4.73, 2.47, 31.88], [0.95, 0.36, 31.79], [3.05, 10.44, 31.32], [6.42, 10.44, 31.32], [2.69, 6.62, 50.4], [6.78, 6.62, 50.4], [4.74, 5.95, 49.73], [0.95, 3.76, 50.04], [6.76, 2.96, 49.52], [2.72, 2.96, 49.52], [4.74, 8.08, 49.36], [0.95, 5.77, 49.34], [3.33, 4.74, 48.42], [6.14, 4.74, 48.42], [2.38, 7.58, 47.74], [7.1, 7.58, 47.74], [4.73, 3.26, 47.09], [0.95, 5.11, 47.07], [6.65, 5.83, 46.7], [2.82, 5.84, 46.7], [4.74, 6.56, 46.43], [0.95, 8.5, 46.27], [3.33, 4.18, 45.55], [6.14, 4.17, 45.56], [2.36, 6.91, 44.92], [7.12, 6.88, 44.91], [4.74, 5.79, 44.19], [0.94, 3.86, 44.12], [6.63, 3.14, 43.8], [2.84, 3.14, 43.8], [4.74, 7.88, 43.48], [0.95, 5.95, 43.4], [3.33, 4.83, 42.68], [6.14, 4.86, 42.68], [2.36, 7.59, 42.0], [7.12, 7.55, 42.0], [4.73, 3.22, 41.28], [0.96, 5.15, 41.2], [6.63, 5.87, 40.88], [2.84, 5.87, 40.88], [4.73, 6.58, 40.56], [0.95, 8.51, 40.49], [3.33, 4.15, 39.76], [6.15, 4.18, 39.76], [2.36, 6.91, 39.08], [7.12, 6.88, 39.08], [4.74, 5.79, 38.36], [0.94, 3.86, 38.28], [6.63, 3.14, 37.96], [2.84, 3.14, 37.96], [4.74, 7.88, 37.64], [0.95, 5.95, 37.56], [3.33, 4.83, 36.84], [6.14, 4.86, 36.84], [2.34, 7.54, 36.22], [7.13, 7.55, 36.22], [4.74, 3.22, 35.44], [0.95, 5.14, 35.32], [6.62, 5.88, 35.11], [2.85, 5.88, 35.11], [4.73, 6.59, 34.78], [0.95, 8.54, 34.73], [3.32, 4.2, 33.93], [6.15, 4.21, 33.92], [2.38, 6.96, 33.37], [7.08, 6.95, 33.36], [4.74, 5.92, 32.62], [0.95, 3.7, 32.41], [6.55, 3.18, 32.17], [2.93, 3.18, 32.17], [4.73, 7.94, 31.98], [0.95, 5.83, 32.19], [3.09, 5.14, 31.22], [6.38, 5.14, 31.22]], "relaxed_positions_A": [[2.84, 0.51, 7.2], [0.95, 1.53, 8.56], [2.84, 9.2, 8.48], [0.94, 4.1, 9.03], [0.94, 9.58, 10.16], [2.84, 3.81, 10.69], [0.95, 7.09, 10.78], [2.84, 1.29, 11.35], [2.84, 6.82, 12.47], [0.95, 1.61, 13.03], [2.84, 9.29, 13.14], [0.95, 4.11, 13.62], [0.95, 9.56, 14.84], [2.84, 3.84, 15.32], [0.95, 7.06, 15.42], [2.84, 1.34, 15.9], [2.84, 6.8, 17.12], [0.95, 1.61, 17.6], [2.84, 9.29, 17.71], [0.95, 4.11, 18.19], [0.95, 9.56, 19.41], [2.84, 3.84, 19.89], [0.95, 7.06, 19.99], [2.84, 1.34, 20.47], [2.84, 6.8, 21.69], [0.95, 1.61, 22.17], [2.84, 9.29, 22.28], [0.95, 4.11, 22.76], [0.95, 9.56, 23.98], [2.84, 3.84, 24.46], [0.95, 7.09, 24.55], [2.91, 1.34, 24.89], [2.79, 6.83, 26.34], [0.95, 1.39, 26.52], [2.86, 9.33, 26.79], [0.95, 3.36, 28.17], [0.95, 10.16, 28.2], [2.67, 2.08, 29.49], [0.95, 7.41, 29.8], [2.85, 5.53, 29.38], [6.62, 0.51, 7.2], [4.73, 1.53, 8.56], [6.62, 9.2, 8.48], [4.73, 4.1, 9.03], [4.73, 9.58, 10.16], [6.62, 3.81, 10.69], [4.73, 7.09, 10.78], [6.62, 1.29, 11.35], [6.63, 6.82, 12.47], [4.73, 1.61, 13.03], [6.62, 9.29, 13.14], [4.73, 4.11, 13.62], [4.73, 9.56, 14.84], [6.62, 3.84, 15.32], [4.73, 7.06, 15.42], [6.62, 1.34, 15.9], [6.62, 6.8, 17.12], [4.73, 1.61, 17.6], [6.62, 9.29, 17.71], [4.73, 4.11, 18.19], [4.73, 9.56, 19.41], [6.62, 3.84, 19.89], [4.73, 7.06, 19.99], [6.62, 1.34, 20.47], [6.62, 6.8, 21.69], [4.73, 1.61, 22.17], [6.62, 9.29, 22.28], [4.73, 4.11, 22.76], [4.73, 9.56, 23.98], [6.62, 3.84, 24.46], [4.73, 7.05, 24.68], [6.55, 1.34, 24.89], [6.67, 6.83, 26.34], [4.73, 1.49, 26.67], [6.6, 9.33, 26.79], [4.73, 3.23, 28.51], [4.73, 9.75, 28.54], [6.8, 2.08, 29.49], [4.73, 7.17, 28.97], [6.62, 5.54, 29.38], [2.69, 1.18, 50.43], [6.78, 1.18, 50.43], [4.73, 0.51, 49.77], [0.95, 9.23, 50.08], [6.75, 8.43, 49.55], [2.72, 8.43, 49.55], [4.74, 2.64, 49.39], [0.95, 0.34, 49.37], [3.33, 10.21, 48.46], [6.14, 10.21, 48.46], [2.37, 2.14, 47.78], [7.1, 2.14, 47.78], [4.73, 8.73, 47.13], [0.95, 10.58, 47.1], [6.65, 0.39, 46.73], [2.82, 0.4, 46.73], [4.74, 1.12, 46.46], [0.95, 3.06, 46.31], [3.33, 9.65, 45.59], [6.14, 9.64, 45.59], [2.36, 1.47, 44.95], [7.12, 1.44, 44.95], [4.74, 0.35, 44.23], [0.94, 9.33, 44.15], [6.63, 8.61, 43.83], [2.84, 8.61, 43.83], [4.74, 2.44, 43.51], [0.95, 0.51, 43.43], [3.33, 10.3, 42.71], [6.14, 10.32, 42.71], [2.36, 2.15, 42.03], [7.11, 2.12, 42.04], [4.73, 8.69, 41.31], [0.96, 10.62, 41.23], [6.63, 0.43, 40.91], [2.84, 0.43, 40.91], [4.73, 1.15, 40.59], [0.95, 3.07, 40.52], [3.33, 9.62, 39.8], [6.14, 9.64, 39.79], [2.36, 1.47, 39.12], [7.12, 1.44, 39.11], [4.74, 0.35, 38.39], [0.94, 9.33, 38.32], [6.63, 8.61, 38.0], [2.84, 8.61, 38.0], [4.74, 2.44, 37.68], [0.95, 0.51, 37.6], [3.33, 10.3, 36.87], [6.14, 10.32, 36.88], [2.4, 2.15, 36.19], [7.07, 2.16, 36.18], [4.74, 8.71, 35.48], [0.95, 10.7, 35.39], [6.62, 0.45, 35.05], [2.85, 0.45, 35.05], [4.73, 1.15, 34.73], [0.95, 3.01, 34.63], [3.29, 9.63, 34.01], [6.18, 9.64, 34.01], [2.36, 1.51, 33.27], [7.11, 1.52, 33.27], [4.74, 0.36, 32.48], [0.95, 9.27, 32.56], [6.58, 8.72, 32.19], [2.89, 8.72, 32.18], [4.73, 2.48, 31.88], [0.95, 0.39, 31.72], [3.05, 10.44, 31.28], [6.42, 10.44, 31.28], [2.69, 6.63, 50.43], [6.78, 6.63, 50.43], [4.73, 5.97, 49.77], [0.95, 3.78, 50.08], [6.75, 2.98, 49.55], [2.72, 2.98, 49.55], [4.74, 8.1, 49.39], [0.95, 5.79, 49.37], [3.33, 4.76, 48.46], [6.14, 4.75, 48.46], [2.37, 7.6, 47.78], [7.1, 7.59, 47.78], [4.73, 3.28, 47.13], [0.95, 5.13, 47.1], [6.65, 5.84, 46.73], [2.82, 5.85, 46.73], [4.74, 6.57, 46.46], [0.95, 8.52, 46.31], [3.33, 4.2, 45.59], [6.14, 4.18, 45.59], [2.36, 6.92, 44.95], [7.12, 6.89, 44.95], [4.74, 5.8, 44.23], [0.94, 3.87, 44.15], [6.63, 3.16, 43.83], [2.84, 3.16, 43.83], [4.74, 7.89, 43.51], [0.95, 5.96, 43.43], [3.33, 4.85, 42.71], [6.14, 4.87, 42.71], [2.36, 7.6, 42.03], [7.11, 7.57, 42.04], [4.73, 3.24, 41.31], [0.96, 5.16, 41.23], [6.63, 5.88, 40.91], [2.84, 5.88, 40.91], [4.73, 6.6, 40.59], [0.95, 8.52, 40.52], [3.33, 4.16, 39.8], [6.14, 4.19, 39.79], [2.36, 6.92, 39.12], [7.12, 6.89, 39.11], [4.74, 5.8, 38.39], [0.94, 3.87, 38.32], [6.63, 3.16, 38.0], [2.84, 3.16, 38.0], [4.74, 7.89, 37.68], [0.95, 5.96, 37.6], [3.33, 4.85, 36.87], [6.14, 4.87, 36.88], [2.36, 7.56, 36.25], [7.11, 7.57, 36.24], [4.74, 3.24, 35.46], [0.95, 5.18, 35.31], [6.62, 5.9, 35.13], [2.85, 5.9, 35.13], [4.73, 6.57, 34.82], [0.95, 8.56, 34.72], [3.29, 4.22, 33.92], [6.18, 4.23, 33.92], [2.41, 6.98, 33.38], [7.07, 6.98, 33.38], [4.73, 5.93, 32.63], [0.95, 3.66, 32.35], [6.54, 3.19, 32.16], [2.93, 3.18, 32.16], [4.74, 7.99, 32.0], [0.95, 5.83, 32.18], [3.08, 5.14, 31.2], [6.39, 5.14, 31.2]], "largest_force_eV_per_A": 0.019}, "notes_on_the_results": {"warnings": ["The joined cell has rearranged, moving an atom of Ge in GeSe by 1.9 Å, and another search could end elsewhere.", "The calculated cell of GeSe differs in shape from its measured one by over 5%, so the fit and the strains may not be the real crystal's."]}, "run_times": ["structure search with the learned potential PET-MAD and D3 (220 atoms): 594 s on 16 vCPUs (AMD EPYC).", "r²SCAN+rVV10 potentials and edges of a bulk crystal in our DFT code (8 atoms): 7 s on 16 vCPUs (AMD EPYC).", "HSE06 band edges of a bulk crystal in our DFT code (8 atoms): 10 s on 16 vCPUs (AMD EPYC).", "r²SCAN+rVV10 potentials and edges of a bulk crystal in our DFT code (20 atoms): 10 s on 16 vCPUs (AMD EPYC).", "HSE06 band edges of a bulk crystal in our DFT code (20 atoms): 62 s on 60 vCPUs (AMD EPYC).", "r²SCAN+rVV10 relaxation of a slab in our DFT code, 2 runs (140 to 220 atoms): 599 to 9,578 s each on 16 vCPUs (AMD EPYC).", "r²SCAN+rVV10 single point of a slab in our DFT code (220 atoms): 569 s on 60 vCPUs (AMD EPYC).", "r²SCAN+rVV10 relaxation of a slab in our DFT code (80 atoms): 86 s on 16 vCPUs (AMD EPYC).", "r²SCAN+rVV10 single point of a slab in our DFT code (80 atoms): 67 s on 16 vCPUs (AMD EPYC).", "r²SCAN+rVV10 single point of a slab in our DFT code (140 atoms): 274 s on 16 vCPUs (AMD EPYC)."]}